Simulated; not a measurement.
{"fragment": "CCCHCHCO", "formula": "C5H2O", "face": "Rh(100)", "about": "Part of a network of reactions for the thermal atomic layer deposition of Rh on itself. The slab was cut from the crystal at rev-vdW-DF2's lattice (a = 3.811 Å), and is 7.6 Å thick, with its lowest 60% of atoms held. In rev-vdW-DF2 its surface energy is 14% above that of the lowest face that was tried, (111). In rev-vdW-DF2's tests of this slab with Cl, CO and an adatom, a finer k-mesh than the energies' moved an energy of adsorption by up to 0.01 eV (0.6%), a wider cell (where the site was the same) by 0.007 eV (0.4%), and more held layers by 0.02 eV (1.1%), where the percentages are of those energies' mean size.", "method": "Plane-wave PAW DFT. rev-vdW-DF2 made the structures and vibrations, from starts that learned potentials proposed, and r²SCAN+rVV10, optB88-vdW and RPBE are single points on those structures. optB88-vdW is close kin to rev-vdW-DF2, so their agreement shows little, and RPBE has no dispersion, so it binds large fragments too weakly. A star marks what is adsorbed. Each fragment is alone in its cell on a clean face, where a film that grows is crowded and rough. Energies are electronic, with no zero-point energy unless they say so. The slab is Rh80, with its lowest 48 atoms held, in a cell of 1.16 nm² by 25 Å, with a dipole correction. Its k-mesh is 2×2 shifted for structures and 3×3 for energies, which are extrapolated from a Gaussian smearing of 0.2 eV. Each energy had a search for lower electronic states. rev-vdW-DF2's also tested for a magnet, and the other methods have spin only where it found one. Free molecules and solids were relaxed in rev-vdW-DF2 too, in cells and meshes of their own, and each method has one cutoff for them and the slab. Atoms count as bonded within 1.22 times the sum of their covalent radii plus 0.1 Å, and hollows of different stacking aren't told apart. Wavenumbers are with the slab held still, so by the reduced mass the stretch of a bond to one of its atoms is too low, by up to about half where that atom is much the lighter.", "search": "The learned potential PET-MAD relaxed 112 starts, which were made by docking it at random sites. It then tried 96 changes to the lowest. Another learned potential relaxed 144 more starts. DFT relaxed 5 of the proposed structures.", "known_errors": ["Against 9 binding energies of H, O and small molecules on Ru, Rh and Ir, derived from measurements, the mean absolute error was 0.33 eV (29% of the mean size) in rev-vdW-DF2, 0.49 (43%) in r²SCAN+rVV10, 0.33 (29%) in optB88-vdW and 0.29 (25%) in RPBE. In rev-vdW-DF2, all of them were too strong. RPBE's error is mostly that of NH₃ and two alkanes, which it binds too weakly or not at all. In rev-vdW-DF2, 7 differences between them of over 0.2 eV (0.61 on average) were 25% off, and 100% had the right sign. So rev-vdW-DF2 missed our pass mark (0.2 eV and 25%, with differences under 50% off and 85% right in sign). Trends between faces are barely tested. No measured case had a halogen, a precursor or a large ligand, or was on Mo or a compound.", "A random 75 early fragments were searched again, about three times as hard and from another seed. In rev-vdW-DF2 that found a state over 0.1 eV lower (3% of a mean formation energy) in 6 of them, by at most 0.8 eV. The larger ones among them had had about 50 to 65 starts on PET-MAD, where later ones have 112."], "first_starts_that_became_something_else_on_PET-MAD": {"CCCHCCO* + H*": 2, "CCCCHCO* + H*": 1, "cyclo[C(O)CCCHCH]*": 1, "cyclo[C(C)C(O)CHCH]*": 1}, "formation_energy_eV": {"reaction": "5 CH4(g) + H2O(g) → CCCHCHCO* + 10 H2(g)", "rev-vdW-DF2": 4.97, "r²SCAN+rVV10": 5.39, "optB88-vdW": 5.09, "RPBE": 7.12, "range": "2.15 eV, 38% of their mean size (0.42 eV without RPBE)", "signs": "agree"}, "in_rev-vdW-DF2": {"bonded": "C to 4 Rh; C to 2 Rh (×2); C to 1 Rh (×2); O to 2 Rh", "bonds_to_the_slab_Å": {"C1–Rh(s)": [2.05, 2.07, 2.25, 2.29], "C2–Rh(s)": [2.0, 2.11], "C3–Rh(s)": [2.3], "C5–Rh(s)": [2.2], "C7–Rh(s)": [1.97, 2.12], "O8–Rh(s)": [2.21, 2.29]}, "own_bonds_Å": {"C1–C2": 1.4, "C2–C3": 1.43, "C3–H4": 1.1, "C3–C5": 1.46, "C5–H6": 1.1, "C5–C7": 1.45, "C7–O8": 1.34}, "bader_charge_e": -1.03, "bader_charges_e": {"C1": -0.33, "C2": -0.23, "C3": -0.01, "H4": 0.07, "C5": -0.06, "H6": 0.07, "C7": 0.45, "O8": -0.98}, "work_function_eV": {"clean": 5.37, "with_it": 5.06}, "d_band_centre_of_the_bonded_atoms_when_clean_eV": -1.69, "largest_move_of_a_slab_atom_Å": 0.16, "wavenumbers_cm-1": "168 201 242 294 332 353 365 407 452 471 487 535 674 788 866 878 1031 1104 1177 1289 1338 1409 3018 3032", "poses_and_their_eV_above_it_on_the_structures_mesh": [["C to 4 Rh; C to 2 Rh (×2); C to 1 Rh (×2); O to 2 Rh", 0.0], ["C to 4 Rh; C to 2 Rh (×2); O to 2 Rh", 0.19], ["C to 4 Rh; C to 2 Rh (×2); C to 1 Rh (×2); O to 2 Rh", 0.49]], "structure_Å": "C1 0.00 0.00 1.04; C2 -0.05 -1.31 1.53; C3 0.83 -2.25 2.15; H4 1.55 -1.83 2.87; C5 0.81 -3.71 2.13; H6 1.49 -4.18 2.86; C7 -0.06 -4.62 1.42; O8 -0.03 -5.94 1.65; Rh(s) -1.40 -1.45 0.05; Rh(s) -1.32 1.25 0.10; Rh(s) 1.49 -1.45 0.09; Rh(s) 1.36 1.25 0.11; Rh(s) 1.49 -4.09 0.07; Rh(s) -1.36 -4.10 0.03; Rh(s) -1.34 -6.79 0.08; Rh(s) 1.40 -6.80 0.07"}, "run_times": ["a search for a fragment's poses with the learned potential PET-MAD (88 atoms): 1,000 s on 16 vCPUs (Intel Xeon).", "relaxations with a learned potential, and not DFT (88 atoms): 28 s on one shared H100.", "rev-vdW-DF2 relaxation of a slab, 6 runs (80 to 88 atoms): 67 to 409 s each on 16 vCPUs (AMD EPYC, Intel Xeon).", "rev-vdW-DF2 single point on a slab, with a search for lower electronic states, 3 runs (80 to 88 atoms): 36 to 509 s each on 16 vCPUs (AMD EPYC).", "r²SCAN+rVV10 single point on a slab, with a search for lower electronic states, 2 runs (80 to 88 atoms): 157 to 217 s each on 16 vCPUs (AMD EPYC).", "optB88-vdW single point on a slab, with a search for lower electronic states, 2 runs (80 to 88 atoms): 129 to 281 s each on 16 vCPUs (Intel Xeon).", "RPBE single point on a slab, with a search for lower electronic states, 2 runs (80 to 88 atoms): 61 to 153 s each on 16 vCPUs (AMD EPYC, Intel Xeon).", "rev-vdW-DF2 force constants of an adsorbate by finite differences in the DFT code, 2 runs (88 atoms): 1,279 to 2,575 s each on 16 vCPUs (Intel Xeon)."]}